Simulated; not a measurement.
{"formula": "HfZrO4", "space_group": "P-1", "property": "a dopant's or impurity's charge states, levels and formation energy", "of": {"defect": "Cd on Hf's site"}, "series": ["Guests on Hf's site in HfZrO4 (P-1)", "Cd on Hf's site in different crystals"], "results": {"r²SCAN": {"method": {"name": "r²SCAN supercell at one k-point, searched from several starting structures in PBEsol, corrected for its size, and set against HSE06's band edges, with the energies of the states that are stable or nearly so from a larger supercell of 144 atoms", "program": "VASP 6.6.1 for the supercells and the alignment of the band edges, and our DFT code for the host's permittivities, gap in HSE06 and competing phases, with our own scripts for the search, the relaxations and the size correction", "known_error": "As it's run here, against 16 measured levels of s and p elements on a site (12 in Si or Ge), this method was 0.09 eV off on average, or 7% of the gap (34% at worst), where guessing mid-gap is 31% off. That passed our mark. It gave no value for 2 more. The tests of the method as it's run here weren't blind: the calculation, and our rules for which values count, were refined after results on those cases had been seen, though nothing was fitted to them. Localised holes have come out as much as 0.8 eV too deep, which for Zn in Ga₂O₃ was 108% of the measured depth. Formation energies were checked only for 8 interstitial 3d metals in Si, and were 0.43 eV (16%) from measured ones on average, and mostly too low.", "formation_energies": "They are VASP's, all lowered by 0.27 eV, which is our DFT code's difference from it on single points at a charge of −2, each with its own elements. That is because VASP's PAW files here are lighter. At a charge of +1 the shifted energy still lies about 0.14 eV above our DFT code's."}, "values": {"host_band_gap_in_HSE06_eV": 5.38, "stable_charges": [0, -1, -2], "further_charges_may_be_stable": true, "transition_levels": [{"charges": "0/-1", "rests_on": "the carrier's orbital in the distorted cell without it, which avoids self-interaction", "above_valence_band_eV": 1.11, "below_conduction_band_eV": 4.27}, {"charges": "-1/-2", "rests_on": "the carrier's orbital in the distorted cell without it, which avoids self-interaction", "above_valence_band_eV": 1.22, "below_conduction_band_eV": 4.15, "kind": "hole localised at the defect"}], "formation_energy_with_fermi_level_at_valence_band_top_eV": {"0": 3.53, "-1": 4.63, "-2": 5.86}, "formation_energy_with_fermi_level_in_mid_gap_eV": 0.48, "growth_for_these_energies": {"favours_the_defect": "most", "chemical_potentials_from_elements_at_0_K_eV": {"Cd": -1.42, "Hf": -9.21}, "in_equilibrium_with": ["O₂ gas at 1000 K and 1 bar", "solid CdO from the Materials Project", "solid HfO₂ from the Materials Project"]}, "unpaired_electrons": {"0": 0, "-1": 1, "-2": 0}, "capture_of_a_carrier": {"charge_before": -1, "captures": "electron", "zero_phonon_line_eV": 4.15, "relaxation_energy_eV": 1.08, "mean_phonon_energy_meV": 52, "huang_rhys_factor": 20.9, "classical_barrier_to_nonradiative_capture_eV": 2.19, "emission_peak_if_radiative_eV": 3.08, "emission_width_at_300_K_eV": 0.64}}, "bader_charges": {"method": "Bader's partition of r²SCAN's density in our DFT code, on VASP's structures and spins, in units of e. They are usually much smaller than formal charges.", "by_the_cell's_charge": {"+1": {"guest": 1.36, "atom_that_it_replaces": 2.73, "nearest_neighbours": [{"element": "O", "count": 7, "mean_charge": -1.08, "in_the_perfect_crystal": -1.36}]}, "0": {"guest": 1.36, "atom_that_it_replaces": 2.73, "nearest_neighbours": [{"element": "O", "count": 6, "mean_charge": -1.32, "in_the_perfect_crystal": -1.36}]}, "−2": {"guest": 1.37, "atom_that_it_replaces": 2.73, "nearest_neighbours": [{"element": "O", "count": 7, "mean_charge": -1.33, "in_the_perfect_crystal": -1.36}]}}}, "second_code": {"method": "Our DFT code repeated the stable states in r²SCAN as single points on VASP's structures and spins, with its own PAW files and its own energies of the elements. It then searched each for a lower electronic state, with the spin free and the atoms held. The structures, the band edges, any change in a larger supercell and any hydrogen-like estimate are taken from the first calculation, so those aren't checked. For a localised carrier only the closed shell at its structure was repeated, since its energy is taken from that.", "levels_above_valence_band": {"(0/−1)": {"VASP_eV": 1.11, "dft_eV": 1.16, "difference_as_percent_of_the_gap": 0.9}, "(−1/−2)": {"VASP_eV": 1.22, "dft_eV": 1.22, "difference_as_percent_of_the_gap": 0.0}}, "formation_energy_from_the_elements_in_mid_gap": {"VASP_eV": 8.54, "dft_eV": 8.27, "difference_as_percent": -3.1}, "search_by_charge": {"+1": "It found no state more than 0.05 eV lower.", "0": "It found no state more than 0.05 eV lower.", "−2": "It found no state more than 0.05 eV lower."}}}, "HSE06": {"method": {"name": "HSE06 supercell at one k-point, with the atoms relaxed from where r²SCAN left them after a search in PBEsol, and corrected for its size, with r²SCAN's changes of energy in a larger supercell of 144 atoms", "program": "Our DFT code, after the semilocal runs in VASP 6.6.1, with our own scripts for the search, the relaxations and the size correction", "known_error": "As it's run here, against 18 measured levels of s and p elements on a site (13 in Si or Ge), this method was 0.08 eV off on average, or 9% of the gap (36% at worst), and mostly too high, where guessing mid-gap is 32% off. That passed our mark. The tests of the method as it's run here weren't blind: the calculation, and our rules for which values count, were refined after results on those cases had been seen, though nothing was fitted to them. It usually binds a localised hole less deeply than the study in r²SCAN does."}, "values": {"host_band_gap_eV": 5.45, "stable_charges": null, "transition_levels": [{"charges": "+1/0", "above_valence_band_eV": null, "below_conduction_band_eV": null}, {"charges": "0/-2", "above_valence_band_eV": 1.33, "below_conduction_band_eV": 4.12}]}}, "DD-RSH-CAM": {"method": {"name": "DD-RSH-CAM supercell at one k-point, with the atoms relaxed from where r²SCAN left them after a search in PBEsol, and corrected for its size, with r²SCAN's changes of energy in a larger supercell of 144 atoms", "program": "Our DFT code, after the semilocal runs in VASP 6.6.1, with our own scripts for the search, the relaxations and the size correction", "known_error": "As it's run here, against 16 measured levels of s and p elements on a site (13 in Si or Ge), this method was 0.10 eV off on average, or 10% of the gap (42% at worst), and mostly too high, where guessing mid-gap is 31% off. That passed our mark. It gave no value for 2 more. The tests of the method as it's run here weren't blind: the calculation, and our rules for which values count, were refined after results on those cases had been seen, though nothing was fitted to them. Localised holes have come out over 1 eV too deep, which for Li in MgO is over 150% of the measured depth."}, "values": {"host_band_gap_eV": 6.53, "stable_charges": null, "transition_levels": [{"charges": "+1/0", "above_valence_band_eV": null, "below_conduction_band_eV": null}, {"charges": "0/-2", "above_valence_band_eV": 2.04, "below_conduction_band_eV": 4.49}]}}}, "agreement": "This defect has no settled list of stable charges in HSE06 or DD-RSH-CAM, so the functionals aren't compared on those, or on whether it has donor or acceptor levels. The one level that can be compared is (0/−2): HSE06 and DD-RSH-CAM put it 24% and 31% of the way up their gaps, and differ by 7% of the gap. Levels that aren't settled in HSE06 and DD-RSH-CAM are left out of this comparison, and may differ more. These results aren't independent: the hybrids start from r²SCAN's structures and spins, or from each other's, and try no other charge, and r²SCAN takes HSE06's band edges.", "formation_energy_from_the_elements_in_mid_gap": {"about": "The guest comes from its element at 0 K, and any atom that it replaces returns to its own, so no compound limits their chemical potentials. The Fermi level is in the middle of HSE06's gap, and each method has its own lowest charge there. The elements have r²SCAN's structures and magnetic orders in each method, but for weak moments and moves worth under 0.05 eV, and any change that r²SCAN found in a larger supercell is added in each. Unless it's noted otherwise, the r²SCAN and rev-vdW-DF2 values are VASP's, shifted by our DFT code's difference from it on single points in r²SCAN. The HSE06 value comes from the same code and supercells as its levels, with no dispersion forces. The rev-vdW-DF2 value comes from single points in VASP on r²SCAN's structures and spins, at each charge within 0.5 eV of the lowest in r²SCAN. HSE06's and rev-vdW-DF2's formation energies haven't been checked against measurements. HSE06's value rests on elemental Hf, and a hybrid is poorly suited to a metal with partly filled d bands. The shift of VASP's values is 0.27 eV downwards.", "r²SCAN": {"program": "VASP, shifted towards our DFT code", "charge": -2, "energy_eV": 8.27}, "HSE06": {"program": "our DFT code", "charge": -2, "energy_eV": 8.42, "by_charge_with_fermi_level_at_valence_band_top_eV": {"0": 11.2, "−2": 13.87}}, "rev-vdW-DF2": {"program": "VASP, shifted towards our DFT code", "charge": -2, "energy_eV": 7.98}, "agreement": {"on_the_sign": "they agree", "spread_eV": 0.44, "spread_as_percent_of_the_mean_size": 5}}, "explaining_quantities": {"about": "These are for the first supercell, and the charges that came out stable, except those whose energy is only an estimate. Each functional relaxes from the last one's structure, and stops once it's predicted to gain under 8 meV more (16 in r²SCAN, after its first step), so distances may be a few hundredths of an Å off its own minimum, or still the last one's. One k-point can split bonds that should be equal, by as much as 6% for a soft centre in a narrow gap, and so a splitting of that size doesn't show a real distortion. A guest's move off its site may be false too. Orbitals are Kohn–Sham ones at the supercell's one k-point, which misses the band edges, and count from that functional's own valence-band top with no correction for the cell's charge, so they aren't transition levels. The nearest atoms needn't all be bonded.", "host_band_edges_on_r²SCAN's_structure_with_the_mean_potentials_aligned": {"r²SCAN": {"valence_band_top_eV": 0.0, "conduction_band_bottom_eV": 4.29}, "HSE06": {"valence_band_top_eV": -0.7, "conduction_band_bottom_eV": 4.68}}, "host_static_permittivity_in_r²SCAN_principal_values": [15.5, 19.6, 21.4], "r²SCAN": {"moments_and_shares": "within VASP's atomic spheres", "nearest_atoms_of_the_replaced_atom_Å": {"O": [2.04, 2.05, 2.13, 2.14, 2.15, 2.23, 2.25]}, "by_charge": {"+1": {"is_settled": false, "nearest_atoms_Å": {"O": [2.22, 2.23, 2.25, 2.25, 2.28, 2.34, 2.47]}, "guest_off_its_site_Å": 0.25, "largest_move_of_a_host_atom_Å": 1.56, "the_cell's_moment_μB": 1, "moment_on_the_guest_μB": 0.01, "highest_filled_orbital": {"eV": -0.07, "percent_on_the_guest": 1}, "lowest_empty_orbital": {"eV": 0.89, "percent_on_the_guest": 2}}, "0": {"nearest_atoms_Å": {"O": [2.15, 2.17, 2.21, 2.32, 2.32, 2.44, 3.03]}, "guest_off_its_site_Å": 0.11, "largest_move_of_a_host_atom_Å": 0.91, "the_cell's_moment_μB": 0, "highest_filled_orbital": {"eV": 0.01, "percent_on_the_guest": 6}, "lowest_empty_orbital": {"eV": 3.57, "percent_on_the_guest": 2}}, "-1": {"nearest_atoms_Å": {"O": [2.15, 2.19, 2.23, 2.33, 2.33, 2.45, 2.45]}, "guest_off_its_site_Å": 0.08, "largest_move_of_a_host_atom_Å": 0.3, "percent_of_the_trapped_carrier_on_the_guest": 5}, "-2": {"no_atom_moved_in_this_functional": true, "nearest_atoms_Å": {"O": [2.17, 2.19, 2.24, 2.36, 2.36, 2.38, 2.47]}, "guest_off_its_site_Å": 0.07, "largest_move_of_a_host_atom_Å": 0.19, "the_cell's_moment_μB": 0, "highest_filled_orbital": {"eV": 0.15, "percent_on_the_guest": 10}, "lowest_empty_orbital": {"eV": 4.53, "percent_on_the_guest": 0}}}}, "HSE06": {"moments_and_shares": "Hirshfeld's and Voronoi's, in our DFT code", "nearest_atoms_of_the_replaced_atom_Å": {"O": [2.05, 2.06, 2.14, 2.14, 2.16, 2.24, 2.25]}, "by_charge": {"+2": {"is_settled": false, "nearest_atoms_Å": {"O": [2.13, 2.15, 2.26, 2.29, 2.36, 2.46, 2.55]}, "guest_off_its_site_Å": 0.24, "largest_move_of_a_host_atom_Å": 1.16, "the_cell's_moment_μB": 0, "highest_filled_orbital": {"eV": -0.12, "percent_on_the_guest": 1}, "lowest_empty_orbital": {"eV": 1.59, "percent_on_the_guest": 0}}, "+1": {"is_settled": false, "nearest_atoms_Å": {"O": [2.21, 2.22, 2.23, 2.24, 2.27, 2.37, 2.49]}, "guest_off_its_site_Å": 0.3, "largest_move_of_a_host_atom_Å": 1.59, "the_cell's_moment_μB": 1, "moment_on_the_guest_μB": 0.02, "highest_filled_orbital": {"eV": -0.08, "percent_on_the_guest": 1}, "lowest_empty_orbital": {"eV": 2.62, "percent_on_the_guest": 2}}, "0": {"is_settled": false, "nearest_atoms_Å": {"O": [2.14, 2.16, 2.2, 2.32, 2.33, 2.43, 3.06]}, "guest_off_its_site_Å": 0.13, "largest_move_of_a_host_atom_Å": 0.93, "the_cell's_moment_μB": 0, "highest_filled_orbital": {"eV": 0.02, "percent_on_the_guest": 6}, "lowest_empty_orbital": {"eV": 5.35, "percent_on_the_guest": 2}}, "-2": {"is_settled": false, "nearest_atoms_Å": {"O": [2.17, 2.19, 2.24, 2.35, 2.36, 2.38, 2.45]}, "guest_off_its_site_Å": 0.08, "largest_move_of_a_host_atom_Å": 0.18, "the_cell's_moment_μB": 0, "highest_filled_orbital": {"eV": 0.09, "percent_on_the_guest": 7}, "lowest_empty_orbital": {"eV": 5.71, "percent_on_the_guest": 0}}}}, "DD-RSH-CAM": {"moments_and_shares": "Hirshfeld's and Voronoi's, in our DFT code", "nearest_atoms_of_the_replaced_atom_Å": {"O": [2.05, 2.06, 2.13, 2.14, 2.15, 2.26, 2.26]}, "by_charge": {"+2": {"is_settled": false, "nearest_atoms_Å": {"O": [2.14, 2.15, 2.26, 2.3, 2.36, 2.46, 2.52]}, "guest_off_its_site_Å": 0.26, "largest_move_of_a_host_atom_Å": 1.2, "the_cell's_moment_μB": 0, "highest_filled_orbital": {"eV": -0.12, "percent_on_the_guest": 0}, "lowest_empty_orbital": {"eV": 3.34, "percent_on_the_guest": 0}}, "+1": {"is_settled": false, "nearest_atoms_Å": {"O": [2.21, 2.22, 2.23, 2.24, 2.27, 2.35, 2.49]}, "guest_off_its_site_Å": 0.3, "largest_move_of_a_host_atom_Å": 1.59, "the_cell's_moment_μB": 1, "moment_on_the_guest_μB": 0.01, "highest_filled_orbital": {"eV": -0.09, "percent_on_the_guest": 0}, "lowest_empty_orbital": {"eV": 4.14, "percent_on_the_guest": 2}}, "0": {"is_settled": false, "nearest_atoms_Å": {"O": [2.14, 2.17, 2.2, 2.32, 2.34, 2.43, 3.06]}, "guest_off_its_site_Å": 0.13, "largest_move_of_a_host_atom_Å": 0.94, "the_cell's_moment_μB": 0, "highest_filled_orbital": {"eV": -0.01, "percent_on_the_guest": 0}, "lowest_empty_orbital": {"eV": 6.59, "percent_on_the_guest": 3}}, "-2": {"is_settled": false, "nearest_atoms_Å": {"O": [2.17, 2.19, 2.25, 2.34, 2.37, 2.38, 2.46]}, "guest_off_its_site_Å": 0.08, "largest_move_of_a_host_atom_Å": 0.18, "the_cell's_moment_μB": 0, "highest_filled_orbital": {"eV": 0.04, "percent_on_the_guest": 4}, "lowest_empty_orbital": {"eV": 6.79, "percent_on_the_guest": 0}}}}}, "structure": {"host": {"relaxed_in": "r²SCAN", "relaxed_by": "our DFT code", "cell": {"a": 5.133, "b": 5.204, "c": 5.312, "alpha": 89.89, "beta": 80.57, "gamma": 89.85}, "sites": [["Hf", "2i", 0.2229, 0.4587, 0.2084], ["Zr", "2i", 0.2246, 0.0427, 0.7095], ["O", "2i", 0.0505, 0.7554, 0.9784], ["O", "2i", 0.052, 0.7403, 0.4782], ["O", "2i", 0.4289, 0.167, 0.3435], ["O", "2i", 0.4318, 0.3345, 0.8447]], "starting_structure": "an ordered model of a disordered alloy, made by putting other elements into a structure from the Materials Project or the Crystallography Open Database and relaxing it with the learned potential PET-OMat"}, "defect_in_r²SCAN": {"supercell_vectors_Å": [[-6.006, 5.199, -5.218], [-6.042, -5.209, -5.214], [-3.35, 0.023, 10.493]], "the_16_nearest_atoms_from_the_guest_by_charge_Å": {"+1, not settled": [["O", -0.47, 1.51, 1.56], ["O", 1.09, -0.87, -1.74], ["O", -1.01, 1.6, -1.23], ["O", -1.57, -1.23, -1.05], ["O", -0.81, -1.18, 1.77], ["O", 2.23, 0.71, 0.07], ["O", 2.24, -0.28, 1.02], ["Zr", -1.99, 2.57, 0.49], ["Hf", -2.51, 0.4, -2.13], ["Zr", -0.22, -2.23, -2.51], ["Zr", -2.01, -2.67, 0.46], ["O", -3.25, 1.07, -0.27], ["Hf", -1.5, 0.38, 3.12], ["Hf", 2.73, 0.25, -2.18], ["O", 1.54, 1.8, -2.72], ["Zr", 0.59, -2.29, 2.82]], "0": [["O", 1.85, 0.95, -0.52], ["O", 1.14, -1.75, 0.61], ["O", -0.71, 1.46, 1.5], ["O", -1.15, 1.53, -1.32], ["O", -1.56, -1.27, -1.15], ["O", -1.23, -1.21, 1.73], ["O", 0.67, -0.68, -2.87], ["Zr", -2.19, 2.47, 0.38], ["Zr", 0.45, -2.25, 2.54], ["Zr", -2.18, -2.66, 0.39], ["Hf", -2.62, 0.33, -2.24], ["Hf", 2.59, 0.41, -2.34], ["Hf", -1.75, 0.34, 3.05], ["O", -3.4, 0.99, -0.37], ["Zr", -0.57, -2.39, -2.65], ["O", 2.21, 1.82, 2.22]], "-1": [["O", 1.86, 0.99, -0.41], ["O", 1.14, -1.74, 0.67], ["O", -0.72, 1.47, 1.52], ["O", -1.62, -1.26, -1.1], ["O", -1.18, 1.55, -1.27], ["O", -1.24, -1.19, 1.75], ["O", 0.76, -0.69, -2.22], ["Zr", -2.22, 2.5, 0.43], ["Hf", 2.56, 0.41, -2.24], ["Zr", 0.44, -2.23, 2.58], ["Hf", -2.65, 0.35, -2.19], ["Zr", -2.2, -2.65, 0.42], ["Zr", -0.53, -2.3, -2.64], ["Hf", -1.77, 0.35, 3.06], ["O", -3.42, 0.98, -0.28], ["O", 2.19, 1.86, 2.3]], "-2": [["O", 1.88, 1.03, -0.35], ["O", 1.14, -1.73, 0.71], ["O", -0.73, 1.48, 1.52], ["O", -1.21, 1.58, -1.27], ["O", 0.78, -0.74, -2.1], ["O", -1.72, -1.24, -1.08], ["O", -1.27, -1.18, 1.76], ["Hf", 2.45, 0.36, -2.22], ["Zr", -2.24, 2.52, 0.43], ["Zr", 0.44, -2.22, 2.59], ["Zr", -2.21, -2.63, 0.42], ["Hf", -2.67, 0.35, -2.18], ["Zr", -0.46, -2.2, -2.63], ["Hf", -1.79, 0.36, 3.05], ["O", -3.44, 0.99, -0.26], ["O", 1.28, 1.9, -2.91]]}}}, "notes": {"on all the methods": ["Charges from +2 to −4 were calculated, in a supercell of 72 atoms whose images lie 9.5 Å apart. There, at one mean-value k-point, away from Γ, VASP relaxed 120 defect structures with PBEsol, and then, with r²SCAN, the best at each charge that the defect held. A relaxation stops, often at its first step in the second functional, once it is predicted to gain under 4 meV more in the first or 8 meV in the second (16 after its first step), and that gain is counted. One that runs out of steps may have up to 50 meV left. The size correction (after Kumagai and Oba) uses a static permittivity of 16 to 21 by axis. Of the structures in PBEsol, 32 began from random distortions, at charges of +1, 0, −1 and −2, and eleven of these came to no usable end. Where PBEsol left other forms near the best there, the lowest few were relaxed in r²SCAN too. Last, six in PBEsol began from the best structure of a nearby charge. That stage, with its finds carried to nearby charges, lowered the first supercell's own state by 0.08 eV at 0.", "Only the nearest neighbours are listed, so longer bonds may be left out.", "Every value leaves out spin–orbit coupling, which in r²SCAN hardly changes the host's gap.", "The host was relaxed with its symmetry kept. On a coarser k-mesh that both codes took, VASP's gap with the supercell's PAW files differs from our DFT code's in HSE06 by −0.027 eV (−0.5%), and in DD-RSH-CAM by −0.047 eV (−0.7%). The conduction-band bottom is set by our DFT code's gap, so depths below it from VASP's cells would change by as much against VASP's own.", "DD-RSH-CAM's share of exact exchange comes from the electronic permittivity in r²SCAN, and wasn't made self-consistent. Fitted to the screening in the random-phase approximation on r²SCAN's bands, its inverse range is 1.49 Å⁻¹.", "The search can still miss a lower structure. In 91 settled defects of a random sample, twelve further random starting structures at each charge that they held lowered the least energy at some Fermi level by over 0.1 eV in 11, in r²SCAN's first supercell. The median of those falls was 0.4 eV (17% of the gap), and the largest 1.9 eV. Counting unstable charges too, 27 of 424 states fell by over 0.1 eV. This record's values include no such further random structures.", "At a charge of 0, the stage with random starts replaced the search's earlier state, for a gain of under 0.5 eV. That earlier state didn't go on to any larger supercell or hybrid, where it could be the lower. ", "To scale any error here, 0.1 eV is 1.9% of this crystal's gap in HSE06. The tests and other runs of ours that the methods' notes cite mostly used earlier builds of the programs."], "on r²SCAN": ["Aligned by the mean electrostatic potential, HSE06's valence-band top lies 0.70 eV below r²SCAN's, and its conduction-band bottom 0.39 eV above r²SCAN's, whose gap is 4.29 eV with the supercell's settings. Unless it is said below, a deep level stays put while those edges move, so its depth changes by that edge's shift.", "With r²SCAN, VASP also relaxed the states that are stable or nearly so in a larger supercell, of 144 atoms whose images lie 12.4 Å apart, and corrected them likewise. That changed their energies by +0.09 eV at +1, +0.03 eV at 0, −0.03 eV at −1, −0.03 eV at −1 with the hole trapped and −0.01 eV at −2. The results include those changes, while the structures and the relaxation that follows a capture are the first cell's. Any other charge takes the change of the nearest one that was repeated without a trapped carrier. Counting from the valence-band top, the first cell alone gave (+1/0) at 0.56 eV; (0/−1) at 1.16 eV; (−1/−2) at 1.20 eV. Not all of that is settled.", "At the level (−1/−2) the hole is localised on a single O (one with 1 Cd, 1 Hf and 1 Zr neighbours). Its energy is taken from the orbital that it empties, in the distorted cell with that orbital filled, since r²SCAN would spread it out, and moves with the valence-band top from r²SCAN to HSE06.", "At a charge of −2, it has 7 O at 2.17 to 2.47 Å, where Hf had 7 O at 2.04 to 2.25 Å. At a charge of 0, it has 6 O at 2.15 to 2.44 Å, where Hf had 7 O at 2.04 to 2.25 Å (of which 1 O is now 3.03 Å away), and one O atom has moved 0.9 Å away from the defect's site, and two O have formed a bond of 1.50 Å. At a charge of +1, with one unpaired electron and 78% of the atoms' spin on two O, it has 7 O at 2.22 to 2.47 Å, where Hf had 7 O at 2.04 to 2.25 Å, and one O atom has moved 1.6 Å off its site, and two O have formed a bond of 1.37 Å. At a charge of −1 the defect has the localised hole. 58% of its orbital is on one O, with 15% on another O nearby. The first O's bond to Zr, of 1.99 Å, lengthens by 0.11 Å, its bond to Hf, of 2.00 Å, lengthens by 0.11 Å, and its bond to Cd, of 2.36 Å, lengthens by 0.09 Å.", "At a charge of +2 it or the atoms near it can rearrange, but the best such structure that was found misses being stable by 0.74 eV where it comes nearest: it has 6 O at 2.14 to 2.38 Å, where Hf had 7 O at 2.04 to 2.25 Å (of which 1 O is now 2.64 Å away), and one O atom has moved 1.1 Å off its site, and two O have formed a bond of 1.40 Å.", "At a charge of −1 the defect can capture an electron from the conduction-band bottom, which frees 4.15 eV. The atoms then move, by 2.5 amu^½ Å in mass-weighted distance, and give 1.08 eV to phonons, so the emission peaks at 3.08 eV. Of that relaxation, 0.31 eV is the correction for the cell's size, mostly for the ions' polarisation beyond it. The motion and its forces are only those within the cell. By the forces that set off that motion, the phonons' mean energy is 52 meV, and so the Huang–Rhys factor is 21. That makes the band 0.56 eV wide at half its height in the cold, and 0.64 eV at 300 K. The two states' parabolas cross 2.2 eV up, which is the classical barrier to capture without light. Any error in HSE06's gap passes into these energies. Stiff modes rule the phonons' mean energy, so the Huang–Rhys factor is a lower bound. The electron is taken from its band's edge, though by this method it first traps itself in this crystal, by 0.17 eV, which would lower the zero-phonon line by as much. In our tests of an earlier version of this method in GaN, emission peaks were 0.15 to 0.9 eV too low, or 4 to 26% of its gap.", "At a charge of +1, but for the move of the valence-band top to HSE06's, holes are bound hardly more deeply than in the perfect crystal, if at all, and may lie on the host. So that charge isn't counted. By this method a hole also traps itself in the perfect crystal, by 0.35 eV, so no more than the rest of its depth binds it to the defect. Whether a charge more positive than 0 is stable isn't known, since that turns on an energy that this method can't give.", "These numbers aren't settled, and are only for information. With the Fermi level at the valence-band top, the formation energy came out at 3.76 eV at a charge of +2 and 3.03 eV at +1. Counted from the valence-band top, the runs put the level (+1/0) at 0.50 eV.", "O₂ is taken as no richer than at 1000 K and 1 bar, and all else is at 0 K. With the Fermi level less than 2.45 eV below the conduction-band bottom its energy is below zero, so it would form until it had pushed the Fermi level back.", "The charge −1 is stable by only 0.06 eV, which is within this method's error, so it may not be stable at all. HSE06 often makes so wide a gap too narrow, by a few tenths of an eV or, in the widest, by over 2 eV, so levels may lie further from one edge or both than is given, and one just inside the true gap may be missed. The edges' error also passes into the formation energies of charged states, and of those with a shallow or localised carrier.", "The chemical potentials rest on energies at 0 K in r²SCAN, by our DFT code, of the elements, the host and any competing phases, each relaxed within its symmetry and searched for lower magnetic states in small cells. Those phases were picked from lists of known and predicted crystals by earlier calculations and learned potentials' estimates, so one may have been missed. Unmeasured cells that seem to be only the host with a little of the guest weren't counted.", "Between the charges +1 and 0 this Cd's Bader charge changes by only 0.01 e, so the carriers that make that difference probably lie mostly on the host's atoms.", "Between the charges 0 and −2 this Cd's Bader charge changes by only 0.01 e, so the carriers that make that difference probably lie mostly on the host's atoms.", "This Cd has no valence electron left to give once the defect's charge is −2, so at 0 the further holes are on the host's atoms."], "on HSE06": ["Our DFT code then relaxed the perfect cell and six of the defect's structures in HSE06, on the same lattice. The perfect cell's atoms moved by up to 0.02 Å, which gained 0.10 eV, and the defect's structures were given the same moves beforehand. The valence-band top and the gap of 5.45 eV are HSE06's by our DFT code for the crystal's own cell, whose atoms were relaxed likewise, but on a k-mesh and with its symmetry kept. That widened the gap by 0.07 eV.", "The study in r²SCAN has these doubts. At a charge of +1, but for the move of the valence-band top to HSE06's, holes are bound hardly more deeply than in the perfect crystal, if at all, and may lie on the host. So that charge isn't counted. By this method a hole also traps itself in the perfect crystal, by 0.35 eV, so no more than the rest of its depth binds it to the defect. Whether a charge more positive than 0 is stable isn't known, since that turns on an energy that this method can't give. The hybrid started only from its structures, so a level beside a charge of +1 isn't settled here either.", "At a charge of +2 the last holes include some on the host's atoms, up to 4.6 Å from the guest. Their level of 0.43 eV is hardly deeper, if at all, than that of a hole in the perfect crystal, which we estimate at 0.30 eV. So that charge isn't counted. Whether a charge more positive than +1 is stable isn't known.", "At each structure's end our DFT code searched for a lower electronic state, with the net spin free. The atoms were held in that search, so it can miss a state that is lower only once they have moved. At a charge of +2 the state that counts is that search's, with opposed moments and no net spin, and lies 0.22 eV below the state with no net spin from which the search began, which is part of its gain on relaxing.", "With r²SCAN, VASP also relaxed the states that are stable or nearly so in a larger supercell, of 144 atoms whose images lie 12.4 Å apart, and corrected them likewise. That changed their energies by +0.09 eV at +1, +0.03 eV at 0, −0.03 eV at −1 and −0.01 eV at −2. HSE06 wasn't run in that cell, and its energies at those charges are given the same changes. Any other charge takes the change of the nearest one that was repeated without a trapped carrier. Where its own hole is spread and not trapped, that state takes the change of the one without it.", "As the Fermi level rises through the gap, the defect's charge seems to go from +2 to +1, then 0, then −2. (+2/+1) isn't settled, and came out 0.43 eV above the valence-band top and 5.02 eV below the conduction-band bottom. (+1/0) isn't settled, and came out 0.59 eV above the valence-band top and 4.86 eV below the conduction-band bottom. (0/−2) lies 1.33 eV above the valence-band top and 4.12 eV below the conduction-band bottom. It takes more than one electron at once (negative U), and there the charge −1 lies 0.28 eV higher.", "Counting from the valence-band top, the study from r²SCAN's energies, in HSE06's gap of 5.38 eV on r²SCAN's structure, has (+1/0) at 0.50 eV; (0/−1) at 1.11 eV; (−1/−2) at 1.22 eV. That study's energy at a charge of −1 isn't plain r²SCAN's, whose self-interaction tends to spread a carrier. The trapped hole's energy is taken from its orbital, as calculated in the same structure without that carrier. Not all of that study's levels are settled.", "At a charge of −2, it has 7 O at 2.17 to 2.45 Å, where Hf had 7 O at 2.05 to 2.25 Å. At a charge of 0, it has 6 O at 2.14 to 2.43 Å, where Hf had 7 O at 2.05 to 2.25 Å (of which 1 O is now 3.06 Å away), and one O atom has moved 0.9 Å away from the defect's site, and two O have formed a bond of 1.46 Å. At a charge of +1, with one unpaired electron and 87% of the atoms' spin on two O, it has 7 O at 2.21 to 2.49 Å, where Hf had 7 O at 2.05 to 2.25 Å, and lies 0.3 Å off the site, and one O atom has moved 1.6 Å off its site, and two O have formed a bond of 1.30 Å. At a charge of +2, it has 7 O at 2.13 to 2.55 Å, where Hf had 7 O at 2.05 to 2.25 Å, and one O atom has moved 1.2 Å off its site, and two O have formed a bond of 1.31 Å.", "The defect's own relaxation in HSE06 gained 0.78 eV at +2, 0.14 eV at +1, 0.03 eV at 0, 0.24 eV at −1 and 0.01 eV at −2. With self-interaction taken out, the study in r²SCAN traps a hole 1.22 eV from the valence-band top, at a charge of −1. Methods can differ by half an eV or more on such a carrier, even on one structure.", "The following capture's numbers are only for information, and aren't settled, since one of its two states isn't counted as stable. At a charge of 0 the defect can capture an electron from the conduction-band bottom, which frees 3.84 eV. The atoms then move, by 4.3 amu^½ Å in mass-weighted distance, and give 3.84 eV to phonons, which is more than that, so it gives off no light. Of that relaxation, 0.22 eV is the correction for the cell's size, mostly for the ions' polarisation beyond it. The motion and its forces are only those within the cell. By the forces that set off that motion, the phonons' mean energy is 60 meV, and so the Huang–Rhys factor is 64. The two states' parabolas cross 0.00 eV up, which is the classical barrier to capture without light. Any error in HSE06's gap passes into these energies. This capture is at the level (0/−1), 1.61 eV above the valence-band top and 3.84 eV below the conduction-band bottom. That isn't among the levels above, since the state at a charge of −1 misses being stable by 0.28 eV where it comes nearest. In that state, with one unpaired electron and 68% of the atoms' spin on one O, it has 7 O at 2.15 to 2.45 Å, where Hf had 7 O at 2.05 to 2.25 Å.", "HSE06 often makes so wide a gap too narrow, by a few tenths of an eV or, in the widest, by over 2 eV, so levels may lie further from one edge or both than is given, and one just inside the true gap may be missed.", "The search can miss holes that are trapped on separate anions, and the hybrid was given a further start for them only where its notes say so, on one choice of atoms. So a state with several holes may lie lower than any here, by some tenths of an eV or more, which would move or add levels on the valence band's side.", "This Cd has no valence electron left to give once the defect's charge is −2, so at 0 and +2 the further holes are on the host's atoms."], "on DD-RSH-CAM": ["Our DFT code then relaxed the perfect cell and six of the defect's structures in DD-RSH-CAM, on the same lattice. The perfect cell's atoms moved by up to 0.06 Å, which gained 0.20 eV, and the defect's structures were given the same moves beforehand. The valence-band top and the gap of 6.53 eV are DD-RSH-CAM's by our DFT code for the crystal's own cell, whose atoms were relaxed likewise, but on a k-mesh and with its symmetry kept. That widened the gap by 0.14 eV. DD-RSH-CAM's share of exact exchange falls from 100% at short range to 21% at long range, which is the inverse of the crystal's electronic permittivity, and is half way between at 0.3 Å. Where a band edge is made of d levels whose shell isn't full, DD-RSH-CAM's gap can be far too wide: by 1 to 3 eV in the monoxides from MnO to NiO (Liu et al., 2020, J. Phys.: Condens. Matter 32, 015502). In our tests it is 0.7 eV too wide in TiO₂, whose shell is empty, and in LiCoO₂, whose cobalt has no moment, it is 6.5 eV where HSE06 gives 4.2.", "The study in r²SCAN has these doubts. At a charge of +1, but for the move of the valence-band top to HSE06's, holes are bound hardly more deeply than in the perfect crystal, if at all, and may lie on the host. So that charge isn't counted. By this method a hole also traps itself in the perfect crystal, by 0.35 eV, so no more than the rest of its depth binds it to the defect. Whether a charge more positive than 0 is stable isn't known, since that turns on an energy that this method can't give. The hybrid started only from its structures, so a level beside a charge of +1 isn't settled here either.", "At a charge of +2 the last holes include some on the host's atoms, up to 4.7 Å from the guest. Their level of 1.29 eV is hardly deeper, if at all, than that of a hole in the perfect crystal, which we estimate at 1.18 eV. So that charge isn't counted. Whether a charge more positive than +1 is stable isn't known.", "At each structure's end our DFT code searched for a lower electronic state, with the net spin free. The atoms were held in that search, so it can miss a state that is lower only once they have moved. At a charge of +2 the state that counts is that search's, with opposed moments and no net spin, and lies 0.82 eV below the state with no net spin from which the search began, which is part of its gain on relaxing.", "With r²SCAN, VASP also relaxed the states that are stable or nearly so in a larger supercell, of 144 atoms whose images lie 12.4 Å apart, and corrected them likewise. That changed their energies by +0.09 eV at +1, +0.03 eV at 0, −0.03 eV at −1 and −0.01 eV at −2. DD-RSH-CAM wasn't run in that cell, and its energies at those charges are given the same changes. Any other charge takes the change of the nearest one that was repeated without a trapped carrier. Where its own hole is spread and not trapped, that state takes the change of the one without it.", "As the Fermi level rises through the gap, the defect's charge seems to go from +2 to +1, then 0, then −2. (+2/+1) isn't settled, and came out 1.29 eV above the valence-band top and 5.24 eV below the conduction-band bottom. (+1/0) isn't settled, and came out 1.33 eV above the valence-band top and 5.20 eV below the conduction-band bottom. (0/−2) lies 2.04 eV above the valence-band top and 4.49 eV below the conduction-band bottom. It takes more than one electron at once (negative U), and there the charge −1 lies 0.15 eV higher.", "Counting from the valence-band top, the study from r²SCAN's energies, in HSE06's gap of 5.4 eV, has (+1/0) at 0.50 eV; (0/−1) at 1.11 eV; (−1/−2) at 1.22 eV. That puts (+1/0) 4.88 eV, (0/−1) 4.27 eV and (−1/−2) 4.15 eV below HSE06's conduction-band bottom. That study's energy at a charge of −1 isn't plain r²SCAN's, whose self-interaction tends to spread a carrier. The trapped hole's energy is taken from its orbital, as calculated in the same structure without that carrier. Not all of that study's levels are settled.", "At a charge of −2, it has 7 O at 2.17 to 2.46 Å, where Hf had 7 O at 2.05 to 2.26 Å. At a charge of 0, it has 6 O at 2.14 to 2.43 Å, where Hf had 7 O at 2.05 to 2.26 Å (of which 1 O is now 3.06 Å away), and one O atom has moved 0.9 Å away from the defect's site, and two O have formed a bond of 1.45 Å. At a charge of +1, with one unpaired electron and 90% of the atoms' spin on two O, it has 7 O at 2.21 to 2.49 Å, where Hf had 7 O at 2.05 to 2.26 Å, and lies 0.3 Å off the site, and one O atom has moved 1.6 Å off its site, and two O have formed a bond of 1.29 Å. At a charge of +2, it has 7 O at 2.14 to 2.52 Å, where Hf had 7 O at 2.05 to 2.26 Å, and lies 0.3 Å off the site, and one O atom has moved 1.2 Å off its site, and two O have formed a bond of 1.29 Å.", "The defect's own relaxation in DD-RSH-CAM gained 1.72 eV at +2, 0.42 eV at +1, 0.05 eV at 0, 0.45 eV at −1 and 0.01 eV at −2. With self-interaction taken out, the study in r²SCAN traps a hole 1.22 eV from the valence-band top, at a charge of −1. Methods can differ by half an eV or more on such a carrier, even on one structure.", "The following capture's numbers are only for information, and aren't settled, since one of its two states isn't counted as stable. At a charge of 0 the defect can capture an electron from the conduction-band bottom, which frees 4.33 eV. Its luminescence isn't settled, since a carrier has a wide orbital, which in so small a cell gains too much by exchange with itself, so these numbers are only for information. The atoms then move, by 4.5 amu^½ Å in mass-weighted distance, and give 4.17 eV to phonons, so the emission peaks at 0.16 eV. Of that relaxation, 0.22 eV is the correction for the cell's size, mostly for the ions' polarisation beyond it. The motion and its forces are only those within the cell. By the forces that set off that motion, the phonons' mean energy is 50 meV, and so the Huang–Rhys factor is 83. That makes the band 1.08 eV wide at half its height in the cold, and 1.24 eV at 300 K. The two states' parabolas cross 0.00 eV up, which is the classical barrier to capture without light. Any error in DD-RSH-CAM's gap passes into these energies. This capture is at the level (0/−1), 2.20 eV above the valence-band top and 4.33 eV below the conduction-band bottom. That isn't among the levels above, since the state at a charge of −1 misses being stable by 0.15 eV where it comes nearest. In that state, with one unpaired electron and 77% of the atoms' spin on one O, it has 7 O at 2.16 to 2.49 Å, where Hf had 7 O at 2.05 to 2.26 Å.", "The search can miss holes that are trapped on separate anions, and the hybrid was given a further start for them only where its notes say so, on one choice of atoms. So a state with several holes may lie lower than any here, by some tenths of an eV or more, which would move or add levels on the valence band's side.", "This Cd has no valence electron left to give once the defect's charge is −2, so at 0 and +2 the further holes are on the host's atoms."]}, "run_times": ["HSE06 single point, with a search for lower states, in our DFT code, 2 runs (72 atoms): 518 to 526 s each on 8 vCPUs (AMD EPYC).", "HSE06 relaxation, with a search for lower states, in our DFT code, 7 runs (72 atoms): 307 to 5,633 s each on 8 vCPUs (AMD EPYC, Intel Xeon).", "HSE06 band edges of the host in our DFT code (12 atoms): 26 s on 16 vCPUs (AMD EPYC).", "HSE06 relaxation of the host's own cell in our DFT code (12 atoms): 180 s on 8 vCPUs (Intel Xeon).", "HSE06 band edges of the host in our DFT code (12 atoms): 40 s on 8 vCPUs (AMD EPYC).", "DD-RSH-CAM single point, with a search for lower states, in our DFT code, 2 runs (72 atoms): 738 to 1,131 s each on 8 vCPUs (AMD EPYC).", "DD-RSH-CAM relaxation, with a search for lower states, in our DFT code, 7 runs (72 atoms): 609 to 14,689 s each on 8 vCPUs (AMD EPYC, Intel Xeon).", "DD-RSH-CAM band edges of the host in our DFT code (12 atoms): 32 s on 16 vCPUs (AMD EPYC).", "DD-RSH-CAM relaxation of the host's own cell in our DFT code (12 atoms): 278 s on 8 vCPUs (Intel Xeon).", "DD-RSH-CAM band edges of the host in our DFT code (12 atoms): 132 s on 8 vCPUs (AMD EPYC).", "HSE06 single point of a reference in our DFT code, 2 runs (2 atoms): 36 to 61 s each on 8 vCPUs (AMD EPYC).", "r²SCAN single point, with a search for lower states, in our DFT code, 5 runs (72 atoms): 38 to 99 s each on 8 vCPUs (AMD EPYC, Intel Xeon).", "r²SCAN single point of a reference in our DFT code, 2 runs (2 atoms): 3 to 7 s each on 8 vCPUs (AMD EPYC).", "G₀W₀ of the host in our DFT code (12 atoms): 14 s on 16 vCPUs (AMD EPYC).", "G₀W₀ of a doped supercell in our DFT code (72 atoms): 71 s on 16 vCPUs (AMD EPYC)."]}